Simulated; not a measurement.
{"step": "AlCl2* → AlCl* + Cl*", "face": "θ-CuAl₂(001)", "about": "Part of a network of reactions for the thermal atomic layer deposition of CuAl2 on itself. The slab was cut from the crystal at rev-vdW-DF2's lattice (a = 6.044, c = 4.870 Å), and is 7.1 Å thick, with its lowest 55% of atoms held and Al outermost. In rev-vdW-DF2 it had the lowest surface energy of 29 endings of 9 low-index faces that aren't polar, each in its smallest cell, at chemical potentials midway between those of the film's equilibria with its two neighbouring solids. In rev-vdW-DF2's tests of this slab with Cl, CO and an adatom, a finer k-mesh than the energies' moved an energy of adsorption by up to 0.07 eV (5.8%), a wider cell (where the site was the same) by 0.02 eV (1.8%), and more held layers by 0.10 eV (8.0%), where the percentages are of those energies' mean size. The film is taken to be this form of the crystal, though it may grow in another, or be amorphous.", "method": "Plane-wave PAW DFT in our DFT code. rev-vdW-DF2 made the structures and vibrations, from starts that learned potentials proposed, and r²SCAN+rVV10, optB88-vdW and RPBE are single points on those structures. optB88-vdW is close kin to rev-vdW-DF2, so their agreement shows little, and RPBE has no dispersion, so it binds large fragments too weakly. A star marks what is adsorbed. Each fragment is alone in its cell on a clean face, where a film that grows is crowded and rough. Energies are electronic, with no zero-point energy unless they say so. The slab is Al64Cu24, with its lowest 48 atoms held, in a cell of 1.46 nm² by 25 Å, with a dipole correction. Its k-mesh is 3×3 for structures and 3×3 for energies, which are extrapolated from a Gaussian smearing of 0.2 eV. Each energy had a search for lower electronic states. rev-vdW-DF2's also tested for a magnet, and the other methods have spin only where it found one. Wavenumbers are with the slab held still, so by the reduced mass the stretch of a bond to one of its atoms is too low, by up to about half where that atom is much the lighter. Reactants and products are each at their lowest found, and apart, from runs that aren't among those timed here. Atoms count as bonded within 1.22 times the sum of their covalent radii plus 0.1 Å, and hollows of different stacking aren't told apart.", "search": "The learned potential PET-MAD began 18 scans and 40 guesses with the bonds half made, and refined the lowest, which it also tried at 24 other places. Another learned potential climbed from 32 copies of the lowest tops. DFT tried 4 of the lowest paths, and a lower one may exist. Moves between sites and conformers are taken to be faster than the step. One calculator jumped between all these structures, which is the likely cause of any warning on its trajectory's energy.", "known_errors": ["Against 15 barriers of small molecules on Ru, Rh, Ir and NiAl, derived from measurements (three are those of functionals that match molecular beams, one of them RPBE), the mean absolute error was 0.41 eV (46% of the mean size) in rev-vdW-DF2, 0.50 (55%) in r²SCAN+rVV10, 0.35 (39%) in optB88-vdW and 0.16 (18%) in RPBE. On average rev-vdW-DF2 put the 7 from the gas 0.56 eV (77%) too low, the 5 splittings on the surface 0.29 eV (31%) too low and the 3 recombinations 0.28 eV (22%) too high. In rev-vdW-DF2, 29 differences between them of over 0.2 eV (0.87 on average) were 58% off, and 86% had the right sign. So rev-vdW-DF2 missed our pass mark (0.2 eV and 25%, with differences under 50% off and 85% right in sign). RPBE met it. Trends between faces are barely tested. No measured case had a halogen, a precursor or a large ligand, or was on Mo or a silicide.", "In all 26 whole reactions that were checked against tabulated enthalpies (of metal halides, carbonyls and RuO₄), all four methods put the way from the gaseous precursor to the film too far uphill, by a mean 1.6 to 1.9 eV a molecule (47% to 57% of the mean size). Their spread doesn't show this error, and how it's shared among the steps is unknown.", "A random 162 steps were searched again on PET-MAD alone, about three times as hard and from another seed. In rev-vdW-DF2 its top was over 0.1 eV lower (about 14% of a typical barrier) in 24, and that much higher in 11. Only 10 of the lower ones were converged saddles that lead to the products, and those were at most 0.5 eV lower.", "As a test of the program alone, VASP made r²SCAN+rVV10 single points on the same structures for 1099 steps of smaller fragments without spin. Its barriers differed from our DFT code's by a mean 0.004 eV (0.6% of their mean size), and by at most 0.03."], "outcome": "The top is a saddle that was converged on DFT's forces, with a negative curvature along its mode. DFT relaxations from its two sides gave the structures before and after it. Those could stop at 0.05 eV/Å, so either may be a shelf and no true minimum.", "top_above_the_reactants_eV": {"rev-vdW-DF2": 0.42, "r²SCAN+rVV10": 0.57, "optB88-vdW": 0.45, "RPBE": 0.35, "range": "0.22 eV, 49% of their mean size (0.15 eV without RPBE)"}, "reaction_energy_eV": {"rev-vdW-DF2": 0.21, "r²SCAN+rVV10": 0.35, "optB88-vdW": 0.29, "RPBE": 0.28, "range": "0.14 eV, 50% of their mean size (0.14 eV without RPBE)", "signs": "agree"}, "rates": {"about": "By transition-state theory, at kT/h over the highest in free energy of the top and the two sides, with no tunnelling, diffusion or count of equivalent paths. Where two fragments meet, a constant is per site, and is to be multiplied by both coverages. The adsorbate's atoms vibrate harmonically on a rigid slab, with imaginary modes and those under 50 cm⁻¹ raised to that, which understates the entropy of what is loosely bound.", "°C": [200, 300, 400], "forward": {"rev-vdW-DF2_zero_point_change_to_the_top_eV": -0.02, "rev-vdW-DF2_prefactor_over_the_top_at_300_°C_per_s": "7.2e+12", "log10_rate_constant_per_s": {"rev-vdW-DF2": [8.5, 9.3, 9.9], "r²SCAN+rVV10": [6.9, 8.0, 8.7], "optB88-vdW": [8.3, 9.1, 9.7], "RPBE": [9.3, 9.9, 10.4], "range": [2.4, 1.9, 1.7], "range_without_RPBE": [1.6, 1.3, 1.2]}}, "backward": {"rev-vdW-DF2_zero_point_change_to_the_top_eV": 0.0, "rev-vdW-DF2_prefactor_over_the_top_at_300_°C_per_s": "4.0e+12", "log10_rate_constant_per_s": {"rev-vdW-DF2": [10.4, 10.8, 11.0], "r²SCAN+rVV10": [10.2, 10.6, 10.9], "optB88-vdW": [10.9, 11.2, 11.4], "RPBE": [11.8, 11.9, 12.0], "range": [1.6, 1.3, 1.1], "range_without_RPBE": [0.7, 0.6, 0.5]}}}, "in_rev-vdW-DF2": {"apart": {"AlCl2*": "Al to 2 Al; Cl to 1 Al", "AlCl*": "Al to 4 Al and 1 Cu; Cl to 1 Al", "Cl*": "Cl to 1 Al"}, "along_the_path": {"before": {"eV_against_the_top_on_the_structures_mesh": -0.14, "parting_Al1–Cl2_Å": 2.38, "bonded": "Al to 2 Al; Cl to 1 Al"}, "top": {"eV_against_the_top_on_the_structures_mesh": 0.0, "parting_Al1–Cl2_Å": 3.2, "bonded": "Al to 3 Al; Cl to 1 Al"}, "after": {"eV_against_the_top_on_the_structures_mesh": -0.03, "parting_Al1–Cl2_Å": 3.97, "bonded": "Al to 3 Al; Cl to 1 Al"}}, "at_the_top": {"bonds_to_the_slab_Å": {"Al1–Al(s)": [2.57, 2.6, 2.98], "Cl2–Al(s)": [2.21]}, "own_bonds_Å": {"Al1–Cl3": 2.13}, "bader_charge_e": -0.89, "bader_charges_e": {"Al1": 0.75, "Cl2": -0.83, "Cl3": -0.81}, "work_function_eV": {"clean": 4.06, "with_it": 4.84}, "largest_move_of_a_slab_atom_Å": 0.56, "wavenumbers_cm-1": "47i 39 47 72 85 144 195 265 508", "structure_Å": "Al1 0.00 0.00 2.09; Cl2 3.13 -0.50 2.52; Cl3 -0.60 0.01 4.13; Al(s) -2.10 -0.22 -0.01; Al(s) -0.10 1.87 0.30; Al(s) 0.68 -1.58 0.19; Al(s) 3.64 -0.45 0.36"}}, "run_times": ["a search for a fragment's poses with the learned potential PET-MAD (91 atoms): 500 s on 16 vCPUs (AMD EPYC).", "a search for a step's saddles with the learned potential PET-MAD (91 atoms): 860 s on 16 vCPUs (AMD EPYC).", "rev-vdW-DF2 search for a saddle and its ends in our DFT code, with the learned potential PET-MAD choosing the steps, 2 runs (91 atoms): 671 to 1,369 s each on 16 vCPUs (AMD EPYC, Intel Xeon).", "rev-vdW-DF2 relaxation of a slab in our DFT code (88 atoms): 45 s on 16 vCPUs (AMD EPYC).", "rev-vdW-DF2 single point on a slab in our DFT code, with a search for lower electronic states, 3 runs (88 to 91 atoms): 29 to 370 s each on 16 vCPUs (AMD EPYC).", "r²SCAN+rVV10 single point on a slab in our DFT code, with a search for lower electronic states, 2 runs (88 to 91 atoms): 112 to 196 s each on 16 vCPUs (AMD EPYC, Intel Xeon).", "optB88-vdW single point on a slab in our DFT code, with a search for lower electronic states, 2 runs (88 to 91 atoms): 32 to 42 s each on 16 vCPUs (AMD EPYC).", "RPBE single point on a slab in our DFT code, with a search for lower electronic states, 2 runs (88 to 91 atoms): 34 to 49 s each on 16 vCPUs (AMD EPYC, Intel Xeon).", "searches for saddles and their ends with a learned potential, and not DFT (91 atoms): 16 s on one shared H100.", "rev-vdW-DF2 force constants of an adsorbate by finite differences in our DFT code (91 atoms): 450 s on 16 vCPUs (AMD EPYC)."]}